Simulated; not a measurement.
{"series": "Mg through openings in monolayer GaS", "what_changes": "the opening", "about": "These values are gathered from the members' own records, and the series may have further members that aren't given here. A pair of members is compared in the methods that have both. The methods disagree on it if two put it in opposite orders, each by more than any stated margin, and it's otherwise too close to tell if one is within that margin. Signs are counted likewise. A percentage is null where the mean size is within the margin. Agreement between methods doesn't show that they're right.", "quantities": [{"quantity": "the barrier for one neutral atom to pass through, from where it lands on the upper face (0 where it falls into the opening; a low one can hide a deep trap, as it leaves out the energy to get away), in eV", "methods_and_checks": ["Plane-wave PAW DFT in our DFT code, on a neutral, free-standing sheet. r²SCAN+rVV10 (in TaS₂ and NbS₂, rev-vdW-DF2) relaxed the minima and paths, which the learned potential PET-MAD-S 1.6 proposed, and the other functionals are single points at its structures. The barriers are unchecked, as we found no measured one for a metal's passage through a known opening. Against related measurements, mostly on supported sheets or bulk crystals, r²SCAN+rVV10 missed two of our marks. Taking a top under the free atom's energy plus 0.3 eV as passable, it gave 4 of 5 reported outcomes (3 of them inferred with DFT's help), but not the only one that was blocked, Au at bilayer silica. For K on graphene it gave a binding 46% (0.46 eV) stronger, and a height just over 7% lower, than those on graphite, against marks of 25% and 7%. It met our marks on 6 bond lengths in graphene's holes (1.2% off on average; 4 are EXAFS fits of N-doped carbon powders) and on adatoms' sites and magnetism (5 of 6 right, but not Co's site). The search can miss a lower path or minimum. A second one, with other random starts and twice the effort, moved 5 of 58 random cases' barriers by over 0.1 eV: one down by 0.4 eV (53%), and four up by 8 to 14%. Another learned potential led DFT to a barrier over 0.1 eV lower in 2 of 27 (by 4 to 5%), and to such a deeper minimum in 1 of 28 (by 7% of its binding). Cells about twice as large moved 10 barriers by 0.05 eV on average (1.5% of their mean, but 45% of the smallest), and their binding energies by up to 7%, though the cases that depend most on the k-mesh weren't among them. In 4 cases VASP, on the same structures, differed by up to 0.02 eV in the barrier (at most 8%) and up to 0.13 eV in the binding energy (29% of that one)."], "members": [{"member": "no defect", "note": "The highest hop stays outside the sheet, on one face, so the crossing itself is easier than the barrier.", "r²SCAN+rVV10": 1.25, "HSE06+rVV10": 1.46, "rev-vdW-DF2": 1.45, "RPBE": 1.51}, {"member": "one S vacancy in the upper face", "note": "A trap lies on the path, out of which the atom has to climb about 1.7 eV in r²SCAN+rVV10, more than the barrier from above. On the way from below the atom meets a trap, out of which it has to climb about 1.9 eV in r²SCAN+rVV10, more than the barrier from that side.", "r²SCAN+rVV10": 1.15, "HSE06+rVV10": 1.13, "rev-vdW-DF2": 1.28, "RPBE": 1.45}], "agreement": {"margin": 0.1, "all methods": {"on_each_member's_sign": {"agree": 2, "disagree": 0}, "on_each_pair's_order": {"agree": 0, "disagree": 0, "too_close_to_tell": 1}}, "HSE06+rVV10 against r²SCAN+rVV10": {"on_each_member's_sign": {"agree": 2, "disagree": 0}, "on_each_pair's_order": {"agree": 0, "disagree": 0, "too_close_to_tell": 1}, "mean_difference": 0.095, "mean_absolute_difference_as_percent_of_the_mean_size": 9.6, "mean_absolute_difference_in_changes_between_members_as_percent_of_their_mean_size": 230.0}, "rev-vdW-DF2 against r²SCAN+rVV10": {"on_each_member's_sign": {"agree": 2, "disagree": 0}, "on_each_pair's_order": {"agree": 0, "disagree": 0, "too_close_to_tell": 1}, "mean_difference": 0.165, "mean_absolute_difference_as_percent_of_the_mean_size": 13.8, "mean_absolute_difference_in_changes_between_members_as_percent_of_their_mean_size": 70.0}, "RPBE against r²SCAN+rVV10": {"on_each_member's_sign": {"agree": 2, "disagree": 0}, "on_each_pair's_order": {"agree": 0, "disagree": 0, "too_close_to_tell": 1}, "mean_difference": 0.28, "mean_absolute_difference_as_percent_of_the_mean_size": 23.3, "mean_absolute_difference_in_changes_between_members_as_percent_of_their_mean_size": 40.0}}}, {"quantity": "the atom's binding energy in the deepest minimum that was found at the opening with the sheet's atoms in their places, from the free atom (positive where it binds), in eV", "methods_and_checks": ["Plane-wave PAW DFT in our DFT code, on a neutral, free-standing sheet. r²SCAN+rVV10 (in TaS₂ and NbS₂, rev-vdW-DF2) relaxed the minima and paths, which the learned potential PET-MAD-S 1.6 proposed, and the other functionals are single points at its structures. The barriers are unchecked, as we found no measured one for a metal's passage through a known opening. Against related measurements, mostly on supported sheets or bulk crystals, r²SCAN+rVV10 missed two of our marks. Taking a top under the free atom's energy plus 0.3 eV as passable, it gave 4 of 5 reported outcomes (3 of them inferred with DFT's help), but not the only one that was blocked, Au at bilayer silica. For K on graphene it gave a binding 46% (0.46 eV) stronger, and a height just over 7% lower, than those on graphite, against marks of 25% and 7%. It met our marks on 6 bond lengths in graphene's holes (1.2% off on average; 4 are EXAFS fits of N-doped carbon powders) and on adatoms' sites and magnetism (5 of 6 right, but not Co's site). The search can miss a lower path or minimum. A second one, with other random starts and twice the effort, moved 5 of 58 random cases' barriers by over 0.1 eV: one down by 0.4 eV (53%), and four up by 8 to 14%. Another learned potential led DFT to a barrier over 0.1 eV lower in 2 of 27 (by 4 to 5%), and to such a deeper minimum in 1 of 28 (by 7% of its binding). Cells about twice as large moved 10 barriers by 0.05 eV on average (1.5% of their mean, but 45% of the smallest), and their binding energies by up to 7%, though the cases that depend most on the k-mesh weren't among them. In 4 cases VASP, on the same structures, differed by up to 0.02 eV in the barrier (at most 8%) and up to 0.13 eV in the binding energy (29% of that one)."], "members": [{"member": "no defect", "r²SCAN+rVV10": 0.13, "HSE06+rVV10": 0.18, "rev-vdW-DF2": 0.17, "RPBE": -0.05}, {"member": "one S vacancy in the upper face", "note": "In r²SCAN+rVV10 a minimum with an atom of the sheet out of its place lies 0.77 eV deeper.", "r²SCAN+rVV10": 1.05, "HSE06+rVV10": 0.92, "rev-vdW-DF2": 0.57, "RPBE": 0.26}], "agreement": {"margin": 0.1, "all methods": {"on_each_member's_sign": {"agree": 1, "disagree": 0, "too_close_to_tell": 1}, "on_each_pair's_order": {"agree": 1, "disagree": 0}}, "HSE06+rVV10 against r²SCAN+rVV10": {"on_each_member's_sign": {"agree": 2, "disagree": 0}, "on_each_pair's_order": {"agree": 1, "disagree": 0}, "mean_difference": -0.04, "mean_absolute_difference_as_percent_of_the_mean_size": 15.3, "mean_absolute_difference_in_changes_between_members_as_percent_of_their_mean_size": 19.6}, "rev-vdW-DF2 against r²SCAN+rVV10": {"on_each_member's_sign": {"agree": 2, "disagree": 0}, "on_each_pair's_order": {"agree": 1, "disagree": 0}, "mean_difference": -0.22, "mean_absolute_difference_as_percent_of_the_mean_size": 44.1, "mean_absolute_difference_in_changes_between_members_as_percent_of_their_mean_size": 56.5}, "RPBE against r²SCAN+rVV10": {"on_each_member's_sign": {"agree": 1, "disagree": 0, "too_close_to_tell": 1}, "on_each_pair's_order": {"agree": 1, "disagree": 0}, "mean_difference": -0.485, "mean_absolute_difference_as_percent_of_the_mean_size": 82.2, "mean_absolute_difference_in_changes_between_members_as_percent_of_their_mean_size": 66.3}}}]}